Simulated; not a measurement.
{"material": "amorphous SiO₂/largely crystalline HfO₂ with an oxide layer of 50% Dy and 50% W", "family": "dipole layers between amorphous silica and largely crystalline hafnia", "design": {"dopant": "Dy", "codopant": "W", "share": 50}, "added_cations_1e14_per_cm2": {"Dy": 3.63, "W": 3.63}, "method": "Learned potentials made this structure. NEP89 quenched the two films, and PET-MAD relaxed them, and then, with every mass set to 25 u, melted the middle of the stack at 5000 K, held it at 3200 K for 4.5 ps, cooled it to 1400 K in 9 ps and then to 100 K, and relaxed it. r²SCAN in our DFT code at 500 eV (PAW, Γ point, dipole correction) then relaxed it for up to 12 steps, towards 0.12 eV/Å. Atoms tagged 0 stayed where the potentials put them, and those tagged 2 moved as one body. The undoped stacks' and crystalline oxides' values were calculated beforehand in our DFT code, with the same PAW files. A threshold shift is the vacuum step of a blank, which is the same stack with a layer of HfO₂, less this stack's. The learned potential is poor for open 4f shells, so it melted Y in place of Dy, and only the DFT relaxation tells the two apart. There Dy is trivalent, with its 4f electrons held in the core, so their levels are left out of the gap.", "check_against_measurements": "This method missed its check: for six elements, differences between mean shifts were 0.32 V off, where 0.25 was allowed and predicting no change gives 0.44. That supports a large change's direction, and not its size. The other quantities are unchecked. Measured with Dy alone, in other stacks: about −0.25 V from a 1 nm cap, of which an unknown share reached the interface (Van Elshocht et al., Journal of Vacuum Science and Technology B 27, 209, 2009). No measured shift was compared for W.", "limits": "There is no silicon channel, gate metal or fixed charge, and the layer was put at the interface by hand. The potentials have no explicit long-range electrostatics. PET-MAD's energies favour large dipoles more than r²SCAN's do, so it probably exaggerates differences between layers. The slab's free faces can set its gap. The melt's height is fixed by an assumed volume for each oxide, which the added thickness mostly repeats.", "note": "This is one small glass. Its step scatters from glass to glass by 0.6 to 1.2 V, depending on the layer, so only the mean of many is a prediction. A state's shares are as our DFT code divides it among the atoms, and another division would give other shares.", "caution": "Some of these results are doubtful; see the notes after them.", "zero_of_the_shifts": "The blank only adds HfO₂ to HfO₂, which should shift nothing, yet its vacuum step lies 0.26 ± 0.05 V from that of the stack with no layer, for an unknown cause. So the zero of these shifts is unsure by about that much, and those from the blank were mostly more negative than the measured ones.", "threshold_shift_of_all_cells_V": {"mean": -0.297, "standard_error": 0.073, "cells": 128, "mean_from_the_stack_with_no_layer": -0.032}, "r2SCAN": {"vacuum_step_hafnia_less_silica_eV": -3.428, "slab_gap_eV": 1.254, "highest_filled_state_shares": {"O": 0.94, "Si": 0.06, "Hf": 0.0, "W": 0.0, "Dy": 0.0}, "lowest_empty_state_shares": {"O": 0.37, "Si": 0.0, "Hf": 0.07, "W": 0.56, "Dy": 0.0}, "threshold_shift_V": 1.784, "largest_force_left_eV_per_angstrom": 0.235, "dopants": {"Dy": {"effective_coordination_number": 5.18, "oxygen_bond_angstrom": 2.26, "share_of_its_oxygens_on_Si": 0.61, "share_of_its_oxygens_on_Hf": 0.22}, "W": {"effective_coordination_number": 4.53, "oxygen_bond_angstrom": 1.845, "share_of_its_oxygens_on_Si": 0.25, "share_of_its_oxygens_on_Hf": 0.4}}, "Si_O_Si_bridges": 42, "oxygens_on_one_Si": 14, "O_O_bonds": 0}, "structure_from_the_learned_potentials": {"cell_angstrom": [10.5, 10.5, 30.0], "elements": "O Si Si O O Si Si O O Si O O Si O O O O O Si O O O O O O O O O Si O O Si O O O Si Si O O O Si O O O Si O O Si O O Si Si Si O Si O O O O Si O O Si Si Si O Si Si O O O O O O Hf O Hf Hf O O O O Hf Hf O Hf O O O O O O Hf Hf O O Hf Hf O O Hf O O Hf Hf O O O O Hf Hf O O Hf O O Hf O O O O O Hf O O Hf O Hf O Hf O O O O Hf O O O Hf O O O O Hf O O W W O O W O O O Dy O O Dy O W O O Dy O O O Dy O O O", "tags": "01110100000101101000111101010101000000001111011110100011100101011101100111221122212122111222121122112212222111121121112212121211122222121122112111111111111111111111111111", "positions_angstrom": [[0.079, 10.281, 7.778], [5.404, 9.19, 9.995], [6.881, 6.317, 9.798], [0.935, 3.64, 9.958], [1.404, 2.57, 7.574], [6.946, 3.466, 9.21], [5.028, 10.358, 7.142], [2.867, 2.865, 5.464], [10.083, 4.404, 7.798], [9.795, 4.608, 6.186], [2.537, 8.238, 8.546], [8.342, 3.768, 9.955], [1.362, 2.436, 5.953], [6.984, 3.281, 17.688], [8.232, 0.41, 10.318], [9.0, 10.304, 5.619], [6.032, 7.724, 9.825], [5.268, 10.115, 8.721], [1.043, 3.939, 8.374], [8.203, 4.44, 5.835], [10.038, 6.621, 10.442], [5.035, 4.094, 12.047], [3.839, 7.697, 17.116], [9.132, 8.966, 9.28], [4.459, 1.349, 6.839], [10.225, 2.756, 11.965], [0.972, 0.906, 5.562], [3.922, 8.914, 10.619], [0.024, 10.211, 6.14], [7.338, 4.064, 13.399], [4.045, 9.175, 6.609], [3.182, 5.857, 11.314], [6.815, 3.069, 7.618], [0.403, 8.743, 5.619], [2.076, 5.134, 7.979], [9.358, 0.05, 8.83], [3.682, 5.298, 8.201], [0.218, 3.483, 5.426], [10.279, 6.094, 5.736], [7.656, 1.917, 5.499], [2.405, 8.441, 10.15], [0.376, 0.439, 13.018], [9.004, 2.102, 14.159], [6.256, 2.213, 10.049], [0.621, 7.326, 6.359], [3.719, 5.362, 9.854], [5.132, 8.9, 15.07], [6.963, 1.034, 10.962], [5.948, 10.127, 11.238], [2.228, 7.192, 6.149], [10.465, 1.972, 13.438], [4.264, 2.882, 6.31], [7.805, 0.562, 6.364], [8.265, 0.832, 7.909], [0.582, 2.178, 10.63], [6.174, 4.962, 9.233], [8.125, 6.634, 8.819], [6.435, 10.212, 6.36], [4.238, 3.925, 7.567], [1.681, 0.063, 12.07], [4.31, 6.599, 7.448], [2.181, 7.086, 10.975], [3.308, 7.849, 7.158], [4.835, 8.928, 16.754], [9.557, 7.421, 9.126], [10.357, 1.205, 9.644], [7.058, 3.302, 6.047], [7.442, 2.424, 13.814], [1.402, 9.522, 10.805], [5.545, 3.432, 5.43], [0.199, 7.421, 7.944], [4.451, 6.574, 12.166], [9.842, 7.424, 20.76], [4.789, 8.993, 19.107], [4.292, 3.745, 23.048], [0.41, 3.748, 24.523], [6.122, 8.922, 20.522], [3.389, 7.277, 19.124], [5.708, 5.5, 22.566], [3.178, 5.495, 22.76], [2.852, 0.244, 24.571], [10.023, 9.471, 18.746], [6.956, 1.994, 24.149], [0.884, 5.435, 20.467], [8.429, 5.496, 22.761], [6.957, 8.994, 24.149], [9.642, 5.651, 14.291], [1.925, 3.68, 20.63], [8.311, 8.859, 14.917], [8.101, 7.244, 24.573], [5.661, 3.748, 24.521], [5.705, 1.998, 22.563], [3.403, 3.696, 19.066], [1.707, 8.993, 24.15], [7.0, 1.574, 12.515], [9.87, 3.68, 20.853], [1.707, 5.494, 24.151], [4.294, 7.246, 23.05], [9.788, 0.232, 20.89], [7.193, 3.675, 20.39], [1.707, 1.994, 24.149], [0.411, 0.248, 24.522], [7.41, 6.217, 15.754], [9.544, 3.745, 23.049], [9.543, 7.247, 23.049], [0.41, 7.25, 24.525], [0.456, 1.999, 22.565], [2.325, 5.437, 18.882], [7.232, 0.43, 20.48], [8.739, 7.186, 19.057], [6.062, 5.502, 20.431], [3.179, 8.994, 22.761], [9.381, 4.182, 16.844], [8.678, 3.857, 18.881], [8.102, 0.244, 24.571], [4.887, 1.846, 18.947], [5.766, 1.85, 16.965], [4.6, 3.732, 20.824], [2.852, 7.242, 24.573], [3.178, 1.997, 22.76], [7.178, 7.15, 20.668], [8.428, 8.996, 22.761], [3.419, 0.21, 19.262], [2.853, 3.744, 24.574], [7.565, 0.712, 17.833], [9.542, 0.246, 23.048], [4.627, 0.279, 20.952], [5.994, 2.055, 20.573], [6.386, 8.359, 16.992], [4.292, 0.246, 23.048], [5.66, 0.25, 24.522], [0.458, 5.5, 22.566], [8.429, 1.996, 22.759], [5.66, 7.248, 24.524], [0.798, 9.04, 20.421], [0.457, 8.998, 22.565], [1.872, 7.251, 20.614], [4.623, 7.17, 20.872], [6.957, 5.494, 24.15], [5.707, 8.998, 22.566], [1.875, 0.285, 20.719], [9.608, 1.91, 18.982], [8.103, 3.744, 24.573], [0.724, 2.015, 20.427], [1.917, 1.504, 11.295], [4.988, 5.101, 14.543], [10.048, 5.622, 15.999], [8.659, 0.17, 19.152], [9.605, 7.056, 17.062], [7.189, 5.931, 11.406], [6.955, 7.878, 15.203], [7.447, 5.642, 18.686], [4.525, 0.02, 17.094], [4.353, 3.392, 16.98], [4.628, 8.812, 12.87], [6.477, 2.118, 15.095], [6.384, 7.33, 13.512], [9.304, 4.915, 11.436], [2.426, 4.924, 12.395], [5.884, 5.269, 12.928], [4.82, 5.49, 18.827], [1.125, 2.739, 14.242], [5.895, 5.072, 16.93], [2.256, 9.048, 18.93], [2.273, 1.954, 18.855], [2.884, 9.99, 12.957], [2.561, 4.268, 14.382], [9.965, 5.448, 19.078], [7.714, 8.972, 19.193], [1.332, 5.38, 15.888]]}, "structure_after_r2SCAN": {"cell_angstrom": [10.5, 10.5, 30.0], "elements": "O Si Si O O Si Si O O Si O O Si O O O O O Si O O O O O O O O O Si O O Si O O O Si Si O O O Si O O O Si O O Si O O Si Si Si O Si O O O O Si O O Si Si Si O Si Si O O O O O O Hf O Hf Hf O O O O Hf Hf O Hf O O O O O O Hf Hf O O Hf Hf O O Hf O O Hf Hf O O O O Hf Hf O O Hf O O Hf O O O O O Hf O O Hf O Hf O Hf O O O O Hf O O O Hf O O O O Hf O O W W O O W O O O Dy O O Dy O W O O Dy O O O Dy O O O", "tags": "01110100000101101000111101010101000000001111011110100011100101011101100111221122212122111222121122112212222111121121112212121211122222121122112111111111111111111111111111", "positions_angstrom": [[0.079, 10.281, 7.778], [5.461, 9.152, 9.942], [6.966, 6.315, 9.608], [0.955, 3.643, 9.959], [1.404, 2.57, 7.574], [6.973, 3.439, 9.192], [5.028, 10.358, 7.142], [2.867, 2.865, 5.464], [10.083, 4.404, 7.798], [9.795, 4.608, 6.186], [2.537, 8.238, 8.546], [8.365, 3.716, 9.934], [1.362, 2.436, 5.953], [7.19, 2.95, 17.664], [8.281, 0.414, 10.31], [9.0, 10.304, 5.619], [6.116, 7.715, 9.703], [5.268, 10.115, 8.721], [1.043, 3.939, 8.374], [8.203, 4.44, 5.835], [10.057, 6.672, 10.4], [5.269, 4.019, 11.879], [4.227, 7.713, 16.389], [9.093, 8.966, 9.25], [4.459, 1.349, 6.839], [10.384, 2.713, 11.942], [0.972, 0.906, 5.562], [3.999, 8.816, 10.585], [0.024, 10.211, 6.14], [7.715, 4.145, 12.99], [4.045, 9.175, 6.609], [3.266, 5.8, 11.29], [6.815, 3.069, 7.618], [0.403, 8.743, 5.619], [2.076, 5.134, 7.979], [9.358, 0.05, 8.83], [3.682, 5.298, 8.201], [0.218, 3.483, 5.426], [10.279, 6.094, 5.736], [7.656, 1.917, 5.499], [2.458, 8.378, 10.149], [0.527, 0.387, 12.976], [9.174, 2.079, 14.055], [6.262, 2.182, 10.021], [0.621, 7.326, 6.359], [3.764, 5.303, 9.838], [5.765, 9.106, 14.738], [6.991, 1.017, 10.915], [5.996, 10.095, 11.196], [2.228, 7.192, 6.149], [10.651, 1.92, 13.382], [4.264, 2.882, 6.31], [7.805, 0.562, 6.364], [8.265, 0.832, 7.909], [0.683, 2.137, 10.589], [6.218, 4.952, 9.168], [8.198, 6.614, 8.637], [6.435, 10.212, 6.36], [4.238, 3.925, 7.567], [1.829, 0.048, 12.024], [4.31, 6.599, 7.448], [2.254, 7.026, 11.003], [3.308, 7.849, 7.158], [5.358, 8.893, 16.404], [9.565, 7.442, 9.085], [10.404, 1.172, 9.654], [7.058, 3.302, 6.047], [7.72, 2.58, 13.538], [1.494, 9.466, 10.832], [5.545, 3.432, 5.43], [0.199, 7.421, 7.944], [4.613, 6.514, 12.028], [10.266, 7.43, 19.95], [5.3, 8.966, 18.223], [4.762, 3.754, 22.245], [0.88, 3.757, 23.72], [6.576, 9.008, 19.741], [3.787, 7.204, 18.324], [6.178, 5.509, 21.762], [3.648, 5.504, 21.957], [3.322, 0.253, 23.768], [10.532, 9.617, 17.859], [7.426, 2.003, 23.346], [1.306, 5.454, 19.668], [8.899, 5.504, 21.957], [7.427, 9.003, 23.346], [10.02, 5.596, 13.678], [2.336, 3.68, 19.856], [8.752, 8.923, 14.334], [8.571, 7.252, 23.769], [6.131, 3.757, 23.717], [6.175, 2.007, 21.76], [3.79, 3.692, 18.31], [2.177, 9.002, 23.347], [7.071, 1.559, 12.474], [10.317, 3.668, 20.084], [2.176, 5.503, 23.348], [4.763, 7.254, 22.246], [10.236, 0.229, 20.087], [7.679, 3.838, 19.955], [2.176, 2.003, 23.345], [0.881, 0.257, 23.719], [7.92, 6.215, 15.124], [10.014, 3.754, 22.245], [10.013, 7.256, 22.246], [0.88, 7.258, 23.722], [0.926, 2.008, 21.762], [2.707, 5.436, 18.099], [7.66, 0.58, 19.542], [9.061, 7.148, 18.304], [6.431, 5.542, 19.644], [3.649, 9.003, 21.957], [9.291, 4.18, 16.208], [9.062, 3.841, 18.359], [8.572, 0.253, 23.768], [5.084, 1.864, 18.342], [6.005, 1.743, 16.466], [5.033, 3.8, 20.046], [3.321, 7.251, 23.77], [3.648, 2.006, 21.956], [7.559, 7.186, 19.886], [8.898, 9.005, 21.957], [3.771, 0.217, 18.56], [3.322, 3.753, 23.771], [8.015, 0.556, 16.878], [10.012, 0.255, 22.244], [5.096, 0.16, 20.159], [6.495, 2.222, 19.726], [6.89, 8.155, 16.541], [4.762, 0.255, 22.244], [6.13, 0.258, 23.718], [0.928, 5.508, 21.763], [8.899, 2.005, 21.956], [6.13, 7.257, 23.721], [1.199, 9.038, 19.618], [0.927, 9.007, 21.761], [2.282, 7.241, 19.838], [5.029, 7.204, 20.057], [7.427, 5.503, 23.347], [6.177, 9.007, 21.762], [2.298, 0.272, 20.005], [10.006, 1.945, 18.193], [8.572, 3.753, 23.77], [1.15, 1.986, 19.634], [2.043, 1.471, 11.211], [5.43, 5.2, 14.296], [10.194, 5.565, 15.42], [9.12, 0.214, 18.234], [9.931, 7.108, 16.396], [7.349, 5.968, 11.199], [7.423, 7.926, 14.678], [7.822, 5.556, 18.002], [4.859, 0.04, 16.524], [4.572, 3.309, 16.318], [4.736, 8.789, 12.774], [6.769, 2.66, 14.879], [6.66, 7.454, 13.091], [9.486, 4.876, 11.33], [2.662, 4.823, 12.409], [6.112, 5.312, 12.581], [5.224, 5.434, 17.99], [1.328, 2.624, 14.209], [6.538, 4.8, 16.191], [2.7, 9.026, 18.202], [2.58, 1.919, 18.095], [3.074, 10.068, 12.911], [2.886, 4.018, 14.336], [10.352, 5.435, 18.312], [8.278, 9.025, 18.585], [1.444, 5.2, 15.541]]}, "notes_on_the_results": {"known_limit": "Where our DFT code holds a lanthanide's 4f shell in the core, it uses pslibrary's PAW files with an added f projector. That projector was set by agreement with VASP, so a repeat in VASP isn't wholly independent. "}, "run_times": ["melt and quench of 2 cells with the learned potential PET-MAD, 64 runs (170 atoms): 2,054 to 5,430 s each on 4 vCPUs (AMD EPYC, Intel Xeon).", "r²SCAN relaxation in our DFT code, 128 runs (170 atoms): 115 to 960 s each on 16 vCPUs (AMD EPYC, Intel Xeon).", "HSE06 single point in our DFT code, 4 runs (170 atoms): 704 to 1,156 s each on 16 vCPUs (AMD EPYC, Intel Xeon)."]}